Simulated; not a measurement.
{"formula": "Na2NiInF7", "space_group": "Pnma", "property": "band gap", "method": {"name": "HSE06, without phonons or spin–orbit coupling", "program": "dft", "known_error": "In our tests on 44 magnetic insulators of 3d metals, HSE06 missed the measured gap, mostly an edge of absorption, by 0.7 eV on average, and was usually too wide."}, "notes": ["Excitations within a partly filled d shell can absorb light far below this gap.", "HSE06 with spin–orbit coupling isn't set up here for magnets.", "Spin–orbit coupling, which is left out, may change this gap.", "The remaining notes are on the crystal's structure and ground state.", "r²SCAN+U can choose the wrong magnetic order, or give one to a crystal that really has none."], "structure": {"cell": {"a": 10.249, "b": 7.311, "c": 7.458}, "sites": [["Na", "4a", 0, 0, 0], ["Na", "4c", 0.232, 0.25, 0.2542], ["Ni", "4b", 0, 0, 0.5], ["In", "4c", 0.2279, 0.25, 0.7271], ["F", "4c", 0.0742, 0.25, 0.4894], ["F", "4c", 0.1387, 0.25, 0.9781], ["F", "4c", 0.3472, 0.25, 0.5055], ["F", "8d", 0.1325, 0.5528, 0.3119], ["F", "8d", 0.128, 0.509, 0.7022]], "relaxed_in": "r²SCAN+U (U = 2.4 eV on Ni)", "starting_structure": "a calculated one from the Materials Project"}, "values": {"band_gap_eV": 5.39, "gap_type": "direct", "valence_top_at": "Γ", "conduction_bottom_at": "Γ", "least_direct_gap_eV": 5.39, "band_gap_with_spin_orbit_eV": null, "sizes_of_the_largest_moments_within_atomic_spheres_μB": {"Ni": 1.75}}, "ground_state": {"method": "r²SCAN+U", "program": "dft", "energy_above_hull_meV_per_atom": 0, "band_gap_eV": 4.41, "magnetic_order": "antiferromagnetic"}, "run_times": {"this_property": ["HSE06 single point with band energies (44 atoms, 12 k-points, bands at 6 k-points, spin-polarised): 74 s on 32 vCPUs (AMD EPYC)."]}}